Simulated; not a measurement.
{"formula": "YTc2", "space_group": "P6_3/mmc", "property": "plasma frequency and Fermi velocity", "method": {"name": "r²SCAN", "program": "The DFT code and BoltzTraP2 26.3.1", "known_error": "In our tests on 28 metals, its plasma frequencies missed the measured ones by 13% in the median and were mostly too high, most of all in the magnets Fe and FeSn, at 1.7 and 2.6 times the measured."}, "notes": ["BoltzTraP2 interpolated the bands from 488 irreducible k-points. The sums over the Fermi surface are at 300 K, without spin–orbit coupling. The plasma frequency is Drude's, unscreened. All electrons are taken to have one mean free path λ, which isn't calculated. Correlations that make electrons heavier are left out."], "values": {"plasma_frequency_eV": 3.87, "rms_fermi_velocity_1e5_m_per_s": 2.91, "resistivity_times_mean_free_path_1e-16_ohm_m2": 11.6, "lowest_plasma_frequency_eV": 3.52, "highest_plasma_frequency_eV": 4.04, "resistivity_times_mean_free_path_along_best_axis_1e-16_ohm_m2": 11.0, "resistivity_times_mean_free_path_along_worst_axis_1e-16_ohm_m2": 13.0}, "structure": {"cell": {"a": 5.36, "c": 8.843}, "sites": [["Y", "4f", "1/3", "2/3", 0.0625], ["Tc", "2a", 0, 0, 0], ["Tc", "6h", 0.829, 0.658, 0.25]], "relaxed_in": "r²SCAN", "starting_structure": "a calculated one from the Materials Project"}, "ground_state": {"method": "r²SCAN", "program": "dft", "energy_above_hull_meV_per_atom": 0, "magnetic_order": "none"}, "notes_on_the_results": {"notes": ["The plasma frequency is 4.04 eV in the ab plane and 3.52 along c, with a root mean square of 3.87. On their own k-mesh, these sums have 1.24 states per eV and atom at the Fermi level.", "The resistivity times λ is 11.0 × 10⁻¹⁶ Ω m² in the ab plane and 13.0 along c, with a harmonic mean of 11.6."]}, "run_times": {"this_property": ["r²SCAN single point with band energies (12 atoms, 320 k-points, bands at 48 k-points): 19 s on 4 vCPUs (AMD EPYC).", "r²SCAN single point with band energies, 6 runs (12 atoms, 320 k-points): from 8 s (bands at 95 k-points) to 28 s (bands at 488 k-points) on 16 vCPUs (AMD EPYC), summing to 1.9 min.", "BoltzTraP2, band interpolation and Boltzmann transport, 4 runs (12 atoms, 14 bands): from 8 s (48 irreducible k-points) to 13 s (488 irreducible k-points) on 4 vCPUs (Intel Xeon), summing to 39 s.", "Together these used 34 vCPU-minutes."]}}